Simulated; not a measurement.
{"formula": "Al4SnO7", "space_group": "Pmn2_1", "property": "point defect", "of": {"defect": "Cl on O's site", "site": ["O", "4b", 0.1479, 0.1957, 0.6646]}, "method": {"name": "HSE06 supercell at one k-point, with the atoms held where r²SCAN left them after a search in PBEsol, and corrected for its size", "program": "VASP 6.6.1, with our DFT code for the band gap and the permittivities, and pydefect 0.10.1 for the correction"}, "notes": ["Only the nearest neighbours are listed, so longer bonds may be left out.", "The remaining notes are on the crystal's structure and ground state.", "The gap in r²SCAN is typically 20 to 30% too narrow, by our tests."], "caution": "Some of these results are doubtful; see the notes after them.", "structure": {"cell": {"a": 12.64, "b": 5.177, "c": 4.966}, "sites": [["Al", "4b", 0.1207, 0.1699, 0], ["Al", "4b", 0.2443, 0.6732, 0.0139], ["Sn", "2a", 0, 0.6663, 0.3401], ["O", "2a", 0, 0.3104, 0.1005], ["O", "4b", 0.1237, 0.8375, 0.0835], ["O", "4b", 0.1479, 0.1957, 0.6646], ["O", "4b", 0.2199, 0.3643, 0.1676]], "relaxed_in": "r²SCAN", "starting_structure": "a calculated one from the Alexandria database"}, "values": {"host_band_gap_eV": 4.67, "stable_charges": null, "transition_levels": [{"charges": "+1/-1", "above_valence_band_eV": null, "below_conduction_band_eV": null}]}, "ground_state": {"method": "r²SCAN", "program": "our DFT code", "energy_above_hull_meV_per_atom": 110, "magnetic_order": "none"}, "notes_on_the_results": {"notes": ["Charges from +1 to −1 were calculated, in a supercell of 96 atoms whose images lie 10.4 Å apart. There, at one mean-value k-point, away from Γ, VASP relaxed 13 defect structures with PBEsol, and then, with r²SCAN, the best at each charge that the defect held. A relaxation stops, often at its first step in the second functional, once it is predicted to gain under 4 meV more in the first or 8 meV in the second, and that gain is counted. One that runs out of steps may have up to 50 meV left. The size correction (after Kumagai and Oba) uses a static permittivity of 5.7 to 8.5 by axis. Of three sites it is on the one that is lowest at a charge of +1, by 1.09 and 1.76 eV in PBEsol. Its other charges were started only there, and on another site its levels may differ. Of the four sites that O has, only three were calculated.", "VASP then ran HSE06 on three of the defect's structures and on the perfect cell, with the atoms held. Those are the states that were stable in r²SCAN or might become so, and the hybrid hasn't tested any other charge. The valence-band top is the perfect cell's highest level, moved by r²SCAN's step from its k-point to the true top, and the gap of 4.7 eV is HSE06's by our DFT code. These values leave out spin–orbit coupling, which narrows the ground state's gap by 0.02 eV.", "As the Fermi level rises through the gap, the defect's charge seems to go from +1 to −1. (+1/−1) isn't settled: at a charge of 0, the study in r²SCAN, with self-interaction taken out, traps its electron, and the hybrid binds it less than that study does, and by under 0.6 eV if at all, on a structure from that study. Whatever that state's energy, the charges +1 and −1 cross 4.34 eV above the valence-band top and 0.33 eV below the conduction-band bottom, so the donor level is at least that deep. The charge of −1 may not be stable at all, since the state at a charge of 0 may lie lower.", "Counting from the valence-band top, the study from r²SCAN's energies, in the same gap, has (+1/0) at 3.77 eV. That study's energy at a charge of 0 isn't plain r²SCAN's, whose self-interaction tends to spread a carrier. The trapped electron's energy is taken from its orbital, as calculated in the same structure without that carrier.", "At a charge of +1, it has 1 Al at 2.15 Å, where O had 2 Al at 1.70 Å (of which 1 Al is now 2.99 Å away), and lies 0.4 Å off the site, and one Al atom has moved 1.3 Å away from the defect's site. At a charge of −1, it has 3 Al at 2.45 to 2.97 Å, 1 Sn at 2.58 Å and 4 O at 2.74 to 2.97 Å, where O had 2 Al at 1.70 Å and 1 O at 2.92 Å (of which 1 Al is now 3.01 Å away), and lies 1.6 Å off the site.", "With self-interaction taken out, the study in r²SCAN traps an electron 0.90 eV from the conduction-band bottom, at a charge of 0. Methods can differ by half an eV or more on such a carrier, even on one structure.", "These further numbers aren't settled. A state at a charge of 0 isn't counted, since a carrier is bound less than in r²SCAN with its self-interaction taken out. If it is counted, then by HSE06's own states, at +1, 0 and −1, the metastable (+1/0) lies 0.26 eV below the conduction-band bottom.", "No starting structure put a second electron into the first one's distortion, so a state with two may lie lower than any here, which would deepen its level or add one.", "HSE06 often makes so wide a gap too narrow, by a few tenths of an eV or, in the widest, by over 2 eV, so levels may lie further from one edge or both than is given, and one just inside the true gap may be missed."], "on_the_method": {"known_error": "Twenty donors' levels were 0.13 eV from measured ones on average, but the eight deeper than 0.1 eV were 0.3 off and the worst 1.2."}}, "run_times": {"this_property": ["Our DFT code, r²SCAN single point (24 atoms, 32 k-points): 14 s on 4 vCPUs (AMD EPYC).", "Our DFT code, HSE06 single point with band energies (24 atoms, 18 k-points, bands at 1 k-point): 74 s on 16 vCPUs (AMD EPYC).", "Our DFT code, r²SCAN single point with band energies (24 atoms, 64 k-points, bands at 4 k-points): 19 s on 4 vCPUs (AMD EPYC).", "Our DFT code, r²SCAN DFPT Γ-point phonons, permittivity and Born charges with their ground state (24 atoms, 32 k-points, further k-points of its own for the field's response): 62 s on 16 vCPUs (AMD EPYC).", "pydefect, finite-size charge corrections, 20 runs: 2 to 5 s each on 4 vCPUs (AMD EPYC), summing to 54 s.", "Its runs, timed or not, include those on the perfect crystal, and the semilocal search for the defect's structures."]}}